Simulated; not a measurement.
{"formula": "Sr3CrP3", "space_group": "Cmce", "property": "effective masses", "method": {"name": "r²SCAN+rVV10 without spin–orbit coupling or phonons, as the bare bands' conductivity masses, averaged over each edge's carriers at 300 K", "program": "The DFT code and BoltzTraP2 26.3.1", "known_error": "We have no test on magnets, whose masses depend strongly on the functional."}, "notes": ["A carrier's mass is the harmonic mean over directions.", "The distance to the next band is the least at one k-point, among the states within 0.1 eV of the edge.", "A density-of-states mass is that of one band with both spins which would hold as many carriers.", "The moments are held in their order, which a real crystal may have lost at 300 K. Another order, even of nearly the same energy, can halve or double a heavy mass.", "Coordinates of k are in the reciprocal axes of the conventional cell.", "The remaining notes are on the crystal's structure and ground state.", "r²SCAN puts the magnetic metals Cr, Fe and Co too low in energy beside many of their compounds, so one that has been made can seem unstable, most of all where that element is among its competing phases.", "r²SCAN+rVV10 can choose the wrong magnetic order, or give one to a crystal that really has none."], "caution": "Some of these results are doubtful; see the notes after them.", "values": {"electron_mass_mₑ": 2.0, "electron_masses_by_direction_mₑ": {"along c": 1.8, "along b": 1.8, "along a": 2.6}, "electron_density_of_states_mass_mₑ": 3.0, "effective_density_of_conduction_states_at_300_K_per_cm3": 1.3e+20, "conduction_bottom_at": "zone-boundary point k = (0.5, 0.5, 0.5)", "distance_to_the_next_conduction_band_of_its_spin_eV": 0.0, "distance_to_the_conduction_bottom_of_the_other_spin_eV": 0.58, "hole_mass_mₑ": 2.4, "hole_masses_by_direction_mₑ": {"along a": 2.0, "along b": 2.2, "along c": 3.1}, "hole_density_of_states_mass_mₑ": 2.0, "effective_density_of_valence_states_at_300_K_per_cm3": 6.9e+19, "valence_top_at": "zone-boundary point k = (1, 0, 0)", "distance_to_the_next_valence_band_of_its_spin_eV": 0.0, "distance_to_the_valence_top_of_the_other_spin_eV": 0.72}, "structure": {"cell": {"a": 18.713, "b": 6.414, "c": 12.326}, "sites": [["Sr", "8f", 0, 0.1627, 0.1576], ["Sr", "16g", 0.1777, 0.1861, 0.8688], ["Cr", "8d", 0.4195, 0, 0], ["P", "8f", 0, 0.2099, 0.4038], ["P", "16g", 0.1567, 0.1935, 0.6177]], "relaxed_in": "r²SCAN+rVV10", "starting_structure": "a calculated one from the Alexandria database"}, "ground_state": {"method": "r²SCAN+rVV10", "program": "dft", "energy_above_hull_meV_per_atom": 23, "magnetic_order": "ferromagnetic"}, "notes_on_the_results": {"notes": ["Two bands of one spin meet at the conduction bottom, to within 5 meV.", "The gap of these bands, 0.28 eV, is well under HSE06's, 0.55, but HSE06 can overstate the gaps of such compounds, so either may be the nearer.", "The real crystal may be a metal, without these band edges.", "The remaining notes are on the crystal's structure and ground state.", "Calculated moments can open a gap as narrow as this crystal's in one that is really a metal, as r²SCAN's do in TaSe₂, though a real gap may also be wider."]}, "run_times": {"this_property": ["r²SCAN+rVV10 single point with band energies, 7 runs (28 atoms, 48 k-points, spin-polarised): from 38 s (bands at 23 k-points) to 4.9 min (bands at 320 k-points) on 16 vCPUs (Intel Xeon), summing to 17 min.", "BoltzTraP2, band interpolation and Boltzmann transport (28 atoms, 15 bands, 425 irreducible k-points): 9 s on 4 vCPUs (Intel Xeon).", "Together these used 4.5 vCPU-hours."]}}